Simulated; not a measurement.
{"formula": "PdAuZn2", "space_group": "P4/mmm", "property": "surface energy and work function", "of": {"face": "(1 1 0)", "termination": "PdAuZn2, with PdAuZn2 at 2.21 Å beneath it as cut"}, "method": {"name": "r²SCAN on a slab", "program": "dft", "known_error": "In our r²SCAN tests, work functions were 0.2 eV too low on average and up to 0.7 (37 faces of 16 crystals), and five elements' mean surface energies within 21% of measurement; compounds' are untested."}, "notes": ["The surface stress is rough: in our test on one face of a metal, it went from 0.8 to 1.9 N/m with the mesh and the thickness.", "The cut breaks 14.9 Au–Zn (2.73 Å), 14.9 Pd–Zn (2.63 Å), 14.9 Zn–Zn (3.12 Å) and 7.5 Au–Au (3.12 Å) bonds per nm², for the two new faces together.", "The slab is bare and stoichiometric. A learned potential (PET-OMat) chose its cut and starting positions, from which r²SCAN relaxed it. A reconstruction may have been missed, and no other thickness was tried.", "The values leave out spin–orbit coupling."], "caution": "The crystal's structure or ground state is in some doubt; see the notes after the results.", "values": {"surface_energy_J_per_m2": 1.07, "work_function_eV": 4.82, "tensile_surface_stress_averaged_over_directions_N_per_m": 2.8, "outer_atoms_move_out_from_slab_middle_A": {"Pd": -0.13, "Au": 0.01, "Zn": 0.05}}, "structure": {"cell": {"a": 3.121, "c": 6.069}, "sites": [["Pd", "1a", 0, 0, 0], ["Au", "1b", 0, 0, 0.5], ["Zn", "2h", 0.5, 0.5, 0.2363]], "relaxed_in": "r²SCAN", "starting_structure": "a calculated one from the Alexandria database", "slab": {"atoms": 28, "thickness_A": 15.4, "surface_cell": {"a": 4.41, "b": 6.07, "gamma": 90.0}}}, "ground_state": {"method": "r²SCAN", "program": "dft", "energy_above_hull_meV_per_atom": 9, "magnetic_order": "none"}, "notes_on_the_results": {"notes": ["The remaining notes are on the crystal's structure and ground state.", "Learned potentials relaxed some other structures of this formula and put them higher, and DFT didn't calculate them, so one may still be lower."]}, "run_times": {"this_property": ["The learned potential PET-OMat, first guess at the structure, which DFT may not use (4 atoms): 8 s on 4 vCPUs (AMD EPYC).", "The learned potential PET-OMat, screening and relaxations of candidate slabs, 3 runs (at most 112 atoms): from 23 s (1 face) to 72 s (14 faces) on 16 vCPUs, summing to 2.1 min.", "r²SCAN relaxation in a fixed cell, 4 runs (cell with vacuum): from 14 s (12 atoms, 144 k-points, 4 steps) to 2.4 min (40 atoms, 36 k-points, 5 steps) on 16 vCPUs (Intel Xeon), summing to 3.7 min.", "r²SCAN single point, 5 runs: from 11 s (8 atoms, 1,782 k-points) to 89 s (40 atoms, 81 k-points, cell with vacuum) on 16 vCPUs (Intel Xeon), summing to 3.0 min.", "r²SCAN single point, 3 runs: from 14 s (4 atoms, 3,564 k-points) to 46 s (12 atoms, 324 k-points, cell with vacuum) on 4 vCPUs (Intel Xeon), summing to 97 s.", "Together these used 2.4 vCPU-hours.", "These runs were for 4 cuts of its faces together."]}}